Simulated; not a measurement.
{"material": "Au on AlAs(110)", "family": "semiconductors under one contact", "design": {"semiconductor": "AlAs", "face": "(110)", "contact": "Au"}, "name": "Au on AlAs(110)", "semiconductor": "AlAs", "semiconductor_face": "(110)", "contact": "Au", "contact_structure": "fcc", "contact_space_group": "Fm-3m", "spin": "none, so any magnetic order is left out", "terminating_element": null, "segregated_element": null, "method": "Periodic cells of alternating semiconductor and contact, each with two interfaces and its own orientation of the contact, which takes the strain. The learned potential PET-MAD chose each cell's endings and arrangement. Our DFT code then relaxed all but the semiconductor's middle in r²SCAN (PAW, 480 eV). A barrier joins r²SCAN's Fermi level to the bulk's HSE06 band edges through the electrostatic potential in that middle, with spin–orbit coupling in the valence edge. It and the interface energy are means of the cell's two interfaces. The interface energy is against the bulk semiconductor and the strained contact, whose strain energy is the learned potential's, at the chemical potentials given, which are in the middle of any range that is left free, and against the pure element for any added atoms. That with no reservoir has each cell at the potentials that favour it least, of those that the two crystals allow. A relaxation has settled once its forces are under 0.12 eV/Å and the next step promises under 0.03 eV, or once they are under 0.35 eV/Å and two steps have gained under 0.03 eV.", "check_against_measurements": {"summary": "The calculated electron barriers were compared with 84 published values, for cleanly laid metals and a few silicides on 16 semiconductors, and their difference between two semiconductors under one contact was 0.42 eV off (root mean square), or 0.38 eV without two partly finished cases. Diamond, SiC, GaN and ZnO were then set aside, as their barriers had been 0.6 to 1.2 eV off in separate checks of changing the contact, and on the other eleven it was 0.30 eV off, against 0.58 eV for predicting none, with barriers that were 0.16 eV too low on average, and nearly 0.4 eV on ZnS, ZnTe and CdTe. The difference between two contacts on one III–V crystal was worse than predicting none, and so was that between two nitrides or other such compounds on Si or Ge. On Ge, counting a later comparison, six of the seven contacts that were calculated under 0.35 eV measure 0.49 to 0.60. The ordered alloys, InAs, GaSb, AlSb, AlP, BP, BAs, BeTe, CdSe, the polar faces of CdS, compound contacts on any of these but Si and Ge, hole barriers, interface energies and the effect of changing the face are unchecked.", "properties": {"electron barrier": {"bar": "missed, with an error in a change of 0.42 eV, against a bar of 0.40 and 1.50 for predicting no change, once two partly finished cases are counted", "least_change_taken_as_resolved": "0.45 eV"}}, "failed": {"a barrier's change between two contacts on one III–V crystal": "an error in a change of 0.22 eV, against a bar of 0.40 and 0.17 for predicting no change", "a barrier's change between two nitrides or other such compounds on Si or Ge": "an error in a change of 0.36 eV, against a bar of 0.40 and 0.26 for predicting no change"}}, "notes": ["arsenic's chemical potential is against its layers as r²SCAN relaxed them, which lie much further apart than in grey arsenic", "every interface is clean and at 0 K; the search lets the outer 3 to 4 Å of each crystal mix, which for a reactive metal can take up most or all of the contact, as that may be only 11 Å thick", "the search is short and can miss the lowest arrangement, and the barriers have no image lowering or band bending", "the k-mesh is shifted to leave out the zone's centre, so states at a band's very edge aren't sampled; a negative barrier means that the Fermi level lies in the band, and its size is rough", "VASP supplied the band edges' small steps from the k-mesh to the true extrema, and the spin–orbit shift"], "caution": "Some of these results are doubtful; see the notes after them.", "electron_barrier_eV": 1.1, "hole_barrier_eV": 0.89, "hse06_band_gap_eV": 1.99, "interface_energy_J_per_m2": 0.57, "interface_energy_with_no_reservoir_J_per_m2": 0.93, "values_are": "means over the cells", "cells_without_a_result": 0, "barrier_standard_error_eV": 0.07, "barrier_standard_error_is": "from the 0.14 eV by which such a contact's cells usually scatter", "chemical_potentials_against_the_elements_eV": {"Al": -0.63, "As": -0.63, "Au": 0.0}, "cells": [{"contact_face": "(110)", "contact_strains_percent": [-2.7, -2.7], "area_angstrom2": 45.6, "formula": "Al30As26Au33", "electron_barrier_eV": 1.15, "hole_barrier_eV": 0.84, "interface_energy_J_per_m2": 0.55, "rough_electron_barriers_at_the_semiconductors_upper_and_lower_faces_from_the_field_in_its_middle_eV": [1.01, 1.28], "k_mesh": [4, 4, 1], "largest_force_eV_per_angstrom": 0.035, "relaxation_settled": true, "thickest_mixed_layer_angstrom": 2.8, "contact_atoms": 33, "contact_atoms_over_3.6_angstrom_from_the_semiconductors": 15, "structure_from_the_learned_potential": {"lattice_angstrom": [[4.014, 5.676, 0.0], [-4.014, 5.676, 0.0], [-2.176, -1.188, 40.811]], "species": ["Au", "Au", "Au", "Au", "Au", "Au", "Au", "Au", "Au", "Au", "Au", "Al", "Al", "As", "Al", "Al", "As", "As", "As", "As", "Al", "Al", "Al", "Al", "As", "As", "Al", "As", "Al", "As", "Al", "As", "Al", "As", "Al", "As", "Al", "As", "Al", "As", "Al", "As", "Al", "As", "Al", "As", "Al", "As", "Al", "As", "Al", "As", "Al", "As", "As", "As", "Al", "Al", "Al", "As", "As", "Al", "As", "Al", "Al", "Au", "Au", "Al", "Au", "Au", "Au", "Au", "Al", "Au", "Au", "Au", "Au", "Au", "Au", "Au", "Au", "Au", "Au", "Au", "Au", "Au", "Au", "Au", "Au"], "cartesian_positions_angstrom": [[2.008, 3.807, -18.142], [-2.006, 3.829, -18.119], [-2.007, 6.673, -18.07], [2.009, 6.69, -18.042], [-0.008, 10.969, -16.578], [0.01, 5.292, -16.577], [-0.012, 8.079, -16.478], [0.01, 2.404, -16.479], [2.006, 3.963, -15.072], [-2.01, 3.918, -15.102], [2.011, 6.904, -14.484], [-0.137, 5.572, -14.056], [0.14, 11.248, -14.055], [-2.004, 7.274, -13.977], [2.011, 8.396, -12.331], [-2.002, 8.581, -11.933], [-0.046, 4.235, -11.986], [0.057, 9.91, -11.985], [2.01, 7.079, -10.157], [-2.003, 7.113, -9.974], [0.02, 11.366, -10.012], [-0.013, 5.689, -10.014], [2.009, 8.485, -8.091], [-2.005, 8.536, -7.998], [-0.008, 4.254, -8.021], [0.012, 9.929, -8.02], [0.0, 0.0, -6.021], [-2.007, 7.095, -6.021], [0.0, 5.676, -6.021], [2.007, 7.095, -6.021], [2.007, 2.838, -4.014], [0.0, 9.934, -4.014], [2.007, 8.514, -4.014], [0.0, 4.257, -4.014], [0.0, 0.0, -2.007], [-2.007, 7.095, -2.007], [0.0, 5.676, -2.007], [2.007, 7.095, -2.007], [-2.007, 8.514, 0.0], [0.0, 9.934, 0.0], [-2.007, 2.838, 0.0], [0.0, 4.257, 0.0], [0.0, 0.0, 2.007], [-2.007, 7.095, 2.007], [0.0, 5.676, 2.007], [2.007, 7.095, 2.007], [2.007, 2.838, 4.014], [0.0, 9.934, 4.014], [-2.007, 2.838, 4.014], [0.0, 4.257, 4.014], [0.0, 0.0, 6.021], [-2.007, 7.095, 6.021], [0.0, 5.676, 6.021], [2.007, 7.095, 6.021], [-0.02, 4.202, 7.941], [0.015, 9.975, 8.115], [-1.985, 8.541, 8.011], [1.979, 8.486, 8.048], [-0.057, 5.642, 9.881], [-1.979, 7.143, 10.031], [1.96, 7.016, 10.06], [0.037, 11.327, 10.241], [-0.16, 3.935, 11.643], [-1.805, 8.47, 12.127], [1.793, 8.257, 12.199], [0.251, 10.268, 12.509], [1.515, 5.038, 13.237], [-1.127, 5.355, 13.474], [-0.129, 7.69, 13.887], [-2.824, 7.095, 14.134], [2.547, 7.171, 14.394], [-2.376, 4.06, 15.137], [2.004, 3.794, 15.414], [0.014, 5.51, 15.973], [-0.278, 11.22, 16.445], [-0.073, 2.708, 16.473], [-0.196, 8.248, 16.684], [1.786, 4.097, 18.11], [1.842, 6.906, 18.022], [-2.101, 4.077, 18.032], [-2.186, 6.845, 18.032], [-0.181, 5.497, 19.602], [-0.158, 8.314, 19.626], [-0.155, 11.149, 19.587], [-0.172, 2.634, 19.616], [-2.174, 6.889, 21.177], [1.835, 4.07, 21.166], [1.838, 6.884, 21.167], [-2.168, 4.067, 21.172]]}, "structure_relaxed_in_r2scan": {"lattice_angstrom": [[4.014, 5.676, 0.0], [-4.014, 5.676, 0.0], [-2.161, -1.157, 40.724]], "species": ["Au", "Au", "Au", "Au", "Au", "Au", "Au", "Au", "Au", "Au", "Au", "Al", "Al", "As", "Al", "Al", "As", "As", "As", "As", "Al", "Al", "Al", "Al", "As", "As", "Al", "As", "Al", "As", "Al", "As", "Al", "As", "Al", "As", "Al", "As", "Al", "As", "Al", "As", "Al", "As", "Al", "As", "Al", "As", "Al", "As", "Al", "As", "Al", "As", "As", "As", "Al", "Al", "Al", "As", "As", "Al", "As", "Al", "Al", "Au", "Au", "Al", "Au", "Au", "Au", "Au", "Al", "Au", "Au", "Au", "Au", "Au", "Au", "Au", "Au", "Au", "Au", "Au", "Au", "Au", "Au", "Au", "Au"], "cartesian_positions_angstrom": [[2.007, 3.791, -18.142], [-2.016, 3.805, -18.102], [-2.017, 6.659, -18.026], [2.002, 6.689, -18.031], [-0.038, 10.973, -16.578], [0.026, 5.288, -16.591], [-0.005, 8.063, -16.462], [0.023, 2.399, -16.47], [2.017, 3.949, -15.106], [-2.0, 3.962, -15.137], [2.005, 6.911, -14.433], [-0.151, 5.583, -14.058], [0.151, 11.262, -14.048], [-2.001, 7.289, -13.983], [2.011, 8.367, -12.313], [-1.998, 8.607, -11.943], [-0.064, 4.232, -11.996], [0.075, 9.917, -11.987], [2.011, 7.075, -10.135], [-2.002, 7.122, -9.99], [0.022, 11.36, -10.008], [-0.014, 5.684, -10.016], [2.009, 8.485, -8.081], [-2.005, 8.533, -8.003], [-0.008, 4.254, -8.021], [0.013, 9.93, -8.016], [0.0, 0.0, -6.021], [-2.007, 7.095, -6.021], [0.0, 5.676, -6.021], [2.007, 7.095, -6.021], [2.007, 2.838, -4.014], [0.0, 9.934, -4.014], [2.007, 8.514, -4.014], [0.0, 4.257, -4.014], [0.0, 0.0, -2.007], [-2.007, 7.095, -2.007], [0.0, 5.676, -2.007], [2.007, 7.095, -2.007], [-2.007, 8.514, 0.0], [0.0, 9.934, 0.0], [-2.007, 2.838, 0.0], [0.0, 4.257, 0.0], [0.0, 0.0, 2.007], [-2.007, 7.095, 2.007], [0.0, 5.676, 2.007], [2.007, 7.095, 2.007], [2.007, 2.838, 4.014], [0.0, 9.934, 4.014], [-2.007, 2.838, 4.014], [0.0, 4.257, 4.014], [0.0, 0.0, 6.021], [-2.007, 7.095, 6.021], [0.0, 5.676, 6.021], [2.007, 7.095, 6.021], [-0.02, 4.21, 7.951], [0.014, 9.979, 8.104], [-1.982, 8.538, 8.023], [1.973, 8.487, 8.051], [-0.052, 5.663, 9.886], [-1.988, 7.153, 10.058], [1.974, 7.025, 10.065], [0.038, 11.315, 10.242], [-0.159, 3.959, 11.651], [-1.834, 8.477, 12.149], [1.808, 8.286, 12.191], [0.215, 10.224, 12.484], [1.554, 5.071, 13.2], [-1.086, 5.305, 13.524], [-0.128, 7.676, 13.937], [-2.806, 7.056, 14.128], [2.55, 7.194, 14.384], [-2.365, 4.043, 15.181], [2.016, 3.761, 15.323], [0.068, 5.482, 15.989], [-0.286, 11.205, 16.415], [-0.078, 2.696, 16.483], [-0.224, 8.24, 16.705], [1.787, 4.086, 18.094], [1.836, 6.89, 17.998], [-2.125, 4.06, 18.039], [-2.206, 6.839, 18.001], [-0.18, 5.502, 19.545], [-0.165, 8.32, 19.614], [-0.161, 11.15, 19.551], [-0.176, 2.636, 19.58], [-2.177, 6.897, 21.132], [1.831, 4.089, 21.105], [1.849, 6.899, 21.135], [-2.165, 4.084, 21.103]]}}, {"contact_face": "(100)", "contact_strains_percent": [3.2, -2.7], "area_angstrom2": 68.4, "formula": "Al44As39Au55", "electron_barrier_eV": 1.12, "hole_barrier_eV": 0.88, "interface_energy_J_per_m2": 0.58, "k_mesh": [6, 2, 1], "largest_force_eV_per_angstrom": 0.052, "relaxation_settled": true, "thickest_mixed_layer_angstrom": 0.0, "contact_atoms": 55, "contact_atoms_over_3.6_angstrom_from_the_semiconductors": 35, "structure_from_the_learned_potential": {"lattice_angstrom": [[0.0, 5.676, 0.0], [-12.041, 0.0, 0.0], [2.504, 2.837, 41.995]], "species": ["Au", "Au", "Au", "Au", "Au", "Au", "Au", "Au", "Au", "Au", "Au", "Au", "Au", "Au", "Au", "Al", "Al", "Al", "Al", "Al", "Al", "As", "As", "As", "As", "As", "As", "Al", "Al", "Al", "Al", "Al", "Al", "As", "As", "As", "Al", "As", "Al", "As", "Al", "As", "Al", "As", "Al", "As", "Al", "As", "Al", "As", "Al", "As", "Al", "As", "Al", "As", "Al", "As", "Al", "As", "Al", "As", "Al", "As", "Al", "As", "Al", "As", "Al", "As", "Al", "As", "Al", "As", "Al", "As", "Al", "As", "As", "As", "As", "Al", "Al", "Al", "Al", "Al", "Al", "As", "As", "As", "As", "As", "As", "Al", "Al", "Al", "Al", "Al", "Au", "Au", "Au", "Au", "Au", "Au", "Au", "Au", "Au", "Au", "Au", "Au", "Au", "Au", "Au", "Au", "Au", "Au", "Au", "Au", "Au", "Au", "Au", "Au", "Au", "Au", "Au", "Au", "Au", "Au", "Au", "Au", "Au", "Au", "Au", "Au", "Au", "Au", "Au", "Au"], "cartesian_positions_angstrom": [[-4.045, 5.807, -16.91], [-9.983, 3.047, -16.935], [-9.969, 0.24, -16.946], [-4.043, 2.862, -16.853], [-7.11, 2.94, -16.826], [-0.834, 2.937, -16.796], [-7.136, 5.816, -16.773], [-0.791, 5.816, -16.742], [-2.514, 4.332, -15.054], [-5.537, 4.335, -14.967], [-11.301, 1.868, -14.536], [-8.616, 2.077, -14.48], [-10.11, 4.575, -14.572], [-2.123, 1.666, -14.359], [-5.831, 1.616, -14.37], [-7.677, 5.469, -14.122], [-0.476, 5.432, -14.037], [-3.964, 5.859, -13.598], [-10.017, 2.727, -12.326], [-5.986, 2.783, -12.148], [-2.038, 2.761, -12.109], [-8.002, 4.222, -11.999], [-0.008, 4.177, -11.973], [-4.001, 4.224, -11.804], [-10.03, 1.427, -10.16], [-6.022, 1.414, -10.064], [-1.999, 1.393, -10.042], [-8.034, 5.687, -10.025], [-12.02, 5.676, -10.021], [-4.018, 5.692, -9.885], [-10.029, 2.814, -8.081], [-6.04, 2.832, -8.042], [-1.985, 2.834, -8.038], [-8.038, 4.257, -8.032], [-12.022, 4.253, -8.026], [-4.013, 4.219, -7.962], [0.0, 0.0, -6.021], [-2.007, 1.419, -6.021], [-8.028, 0.0, -6.021], [-10.034, 1.419, -6.021], [-4.014, 0.0, -6.021], [-6.021, 1.419, -6.021], [-10.034, 2.838, -4.014], [0.0, 4.257, -4.014], [-6.021, 2.838, -4.014], [-8.028, 4.257, -4.014], [-2.007, 2.838, -4.014], [-4.014, 4.257, -4.014], [-8.028, 0.0, -2.007], [-10.034, 1.419, -2.007], [-4.014, 0.0, -2.007], [-6.021, 1.419, -2.007], [0.0, 0.0, -2.007], [-2.007, 1.419, -2.007], [-6.021, 2.838, 0.0], [-8.028, 4.257, 0.0], [-2.007, 2.838, 0.0], [-4.014, 4.257, 0.0], [-10.034, 2.838, 0.0], [-12.041, 4.257, 0.0], [-4.014, 0.0, 2.007], [-6.021, 1.419, 2.007], [0.0, 0.0, 2.007], [-2.007, 1.419, 2.007], [-8.028, 0.0, 2.007], [-10.034, 1.419, 2.007], [-2.007, 2.838, 4.014], [-4.014, 4.257, 4.014], [-10.034, 2.838, 4.014], [0.0, 4.257, 4.014], [-6.021, 2.838, 4.014], [-8.028, 4.257, 4.014], [0.0, 0.0, 6.021], [-2.007, 1.419, 6.021], [-8.028, 0.0, 6.021], [-10.034, 1.419, 6.021], [-4.014, 0.0, 6.021], [-6.021, 1.419, 6.021], [-4.003, 4.227, 7.979], [-8.043, 4.232, 7.987], [-12.041, 4.258, 8.037], [-6.025, 2.836, 8.036], [-1.99, 2.818, 8.066], [-10.052, 2.817, 8.069], [-3.992, 5.683, 9.927], [-8.057, 5.682, 9.943], [-12.044, 5.679, 10.045], [-6.024, 1.378, 10.03], [-2.003, 1.422, 10.12], [-10.045, 1.424, 10.128], [-4.026, 4.192, 11.851], [-8.022, 4.191, 11.873], [-0.008, 4.262, 12.056], [-6.024, 2.772, 12.076], [-1.999, 2.778, 12.239], [-10.057, 2.778, 12.25], [-4.348, 5.787, 13.648], [-7.674, 5.754, 13.703], [-12.059, 5.595, 14.249], [-12.041, 2.739, 14.516], [-9.544, 1.516, 14.418], [-6.016, 1.792, 14.398], [-2.509, 1.548, 14.422], [-9.463, 4.299, 14.809], [-2.61, 4.329, 14.836], [-5.973, 4.451, 15.051], [-7.65, 2.952, 16.707], [-7.738, 5.864, 16.703], [-4.358, 2.944, 16.741], [-10.638, 5.825, 16.864], [-1.379, 5.84, 16.866], [-4.281, 5.864, 16.761], [-10.596, 2.939, 16.968], [-1.423, 2.953, 16.965], [-12.035, 4.389, 19.038], [-9.015, 4.392, 18.916], [-6.004, 4.409, 18.735], [-2.982, 4.385, 18.947], [-12.033, 1.536, 19.039], [-9.01, 1.548, 18.921], [-6.009, 1.555, 18.688], [-2.989, 1.544, 18.95], [-10.504, 2.966, 21.037], [-7.463, 2.978, 20.897], [-4.533, 2.968, 20.915], [-1.506, 2.945, 21.084], [-10.509, 5.802, 21.043], [-7.466, 5.82, 20.894], [-4.526, 5.805, 20.919], [-1.504, 5.789, 21.083], [-8.989, 1.567, 23.026], [-5.988, 1.569, 22.988], [-3.065, 1.514, 23.078], [-11.976, 1.517, 23.154], [-8.983, 4.405, 23.023], [-5.99, 4.408, 22.99], [-3.055, 4.352, 23.081], [-11.988, 4.352, 23.147]]}, "structure_relaxed_in_r2scan": {"lattice_angstrom": [[0.0, 5.676, 0.0], [-12.041, 0.0, 0.0], [2.54, 2.83, 41.867]], "species": ["Au", "Au", "Au", "Au", "Au", "Au", "Au", "Au", "Au", "Au", "Au", "Au", "Au", "Au", "Au", "Al", "Al", "Al", "Al", "Al", "Al", "As", "As", "As", "As", "As", "As", "Al", "Al", "Al", "Al", "Al", "Al", "As", "As", "As", "Al", "As", "Al", "As", "Al", "As", "Al", "As", "Al", "As", "Al", "As", "Al", "As", "Al", "As", "Al", "As", "Al", "As", "Al", "As", "Al", "As", "Al", "As", "Al", "As", "Al", "As", "Al", "As", "Al", "As", "Al", "As", "Al", "As", "Al", "As", "Al", "As", "As", "As", "As", "Al", "Al", "Al", "Al", "Al", "Al", "As", "As", "As", "As", "As", "As", "Al", "Al", "Al", "Al", "Al", "Au", "Au", "Au", "Au", "Au", "Au", "Au", "Au", "Au", "Au", "Au", "Au", "Au", "Au", "Au", "Au", "Au", "Au", "Au", "Au", "Au", "Au", "Au", "Au", "Au", "Au", "Au", "Au", "Au", "Au", "Au", "Au", "Au", "Au", "Au", "Au", "Au", "Au", "Au", "Au"], "cartesian_positions_angstrom": [[-4.059, 5.797, -16.911], [-9.997, 3.026, -16.966], [-9.995, 0.212, -16.971], [-4.059, 2.85, -16.851], [-7.135, 2.931, -16.803], [-0.833, 2.928, -16.78], [-7.195, 5.821, -16.721], [-0.789, 5.807, -16.725], [-2.545, 4.33, -15.069], [-5.545, 4.35, -14.977], [-11.28, 1.795, -14.55], [-8.62, 2.059, -14.515], [-10.143, 4.543, -14.583], [-2.12, 1.674, -14.38], [-5.833, 1.627, -14.354], [-7.673, 5.446, -14.098], [-0.527, 5.39, -14.029], [-3.966, 5.868, -13.591], [-9.989, 2.747, -12.34], [-5.945, 2.806, -12.145], [-2.045, 2.771, -12.13], [-7.977, 4.22, -11.978], [-0.004, 4.167, -11.971], [-3.982, 4.241, -11.788], [-10.021, 1.438, -10.174], [-6.011, 1.429, -10.059], [-1.991, 1.406, -10.05], [-8.021, 5.697, -10.022], [-12.014, 5.683, -10.031], [-4.009, 5.698, -9.872], [-10.028, 2.815, -8.086], [-6.036, 2.837, -8.04], [-1.978, 2.836, -8.041], [-8.037, 4.26, -8.029], [-12.018, 4.259, -8.029], [-4.007, 4.218, -7.952], [0.0, 0.0, -6.021], [-2.007, 1.419, -6.021], [-8.028, 0.0, -6.021], [-10.034, 1.419, -6.021], [-4.014, 0.0, -6.021], [-6.021, 1.419, -6.021], [-10.034, 2.838, -4.014], [0.0, 4.257, -4.014], [-6.021, 2.838, -4.014], [-8.028, 4.257, -4.014], [-2.007, 2.838, -4.014], [-4.014, 4.257, -4.014], [-8.028, 0.0, -2.007], [-10.034, 1.419, -2.007], [-4.014, 0.0, -2.007], [-6.021, 1.419, -2.007], [0.0, 0.0, -2.007], [-2.007, 1.419, -2.007], [-6.021, 2.838, 0.0], [-8.028, 4.257, 0.0], [-2.007, 2.838, 0.0], [-4.014, 4.257, 0.0], [-10.034, 2.838, 0.0], [-12.041, 4.257, 0.0], [-4.014, 0.0, 2.007], [-6.021, 1.419, 2.007], [0.0, 0.0, 2.007], [-2.007, 1.419, 2.007], [-8.028, 0.0, 2.007], [-10.034, 1.419, 2.007], [-2.007, 2.838, 4.014], [-4.014, 4.257, 4.014], [-10.034, 2.838, 4.014], [0.0, 4.257, 4.014], [-6.021, 2.838, 4.014], [-8.028, 4.257, 4.014], [0.0, 0.0, 6.021], [-2.007, 1.419, 6.021], [-8.028, 0.0, 6.021], [-10.034, 1.419, 6.021], [-4.014, 0.0, 6.021], [-6.021, 1.419, 6.021], [-4.004, 4.235, 7.981], [-8.045, 4.239, 7.991], [-12.043, 4.273, 8.055], [-6.026, 2.84, 8.037], [-1.99, 2.825, 8.069], [-10.055, 2.823, 8.072], [-4.003, 5.702, 9.925], [-8.053, 5.698, 9.948], [-12.047, 5.706, 10.068], [-6.028, 1.408, 10.042], [-2.01, 1.446, 10.136], [-10.043, 1.448, 10.143], [-4.051, 4.218, 11.842], [-8.012, 4.22, 11.879], [-0.013, 4.235, 12.066], [-6.03, 2.783, 12.122], [-2.052, 2.807, 12.267], [-10.015, 2.799, 12.281], [-4.344, 5.778, 13.674], [-7.69, 5.748, 13.747], [-12.074, 5.566, 14.25], [-12.05, 2.75, 14.548], [-9.584, 1.499, 14.435], [-6.019, 1.789, 14.438], [-2.494, 1.534, 14.433], [-9.488, 4.273, 14.828], [-2.608, 4.301, 14.852], [-5.97, 4.448, 15.072], [-7.654, 2.941, 16.729], [-7.765, 5.853, 16.697], [-4.36, 2.927, 16.759], [-10.647, 5.807, 16.891], [-1.373, 5.82, 16.882], [-4.258, 5.853, 16.758], [-10.606, 2.922, 17.001], [-1.422, 2.932, 16.992], [-12.047, 4.379, 19.017], [-8.975, 4.381, 18.894], [-6.008, 4.401, 18.706], [-3.01, 4.375, 18.919], [-12.035, 1.52, 19.042], [-8.994, 1.534, 18.913], [-6.016, 1.534, 18.69], [-2.999, 1.533, 18.943], [-10.498, 2.959, 20.973], [-7.449, 2.962, 20.859], [-4.528, 2.96, 20.868], [-1.512, 2.94, 21.038], [-10.5, 5.787, 20.98], [-7.457, 5.814, 20.863], [-4.523, 5.796, 20.868], [-1.507, 5.77, 21.042], [-9.014, 1.555, 22.943], [-5.938, 1.562, 22.926], [-3.034, 1.502, 23.021], [-11.978, 1.506, 23.068], [-8.991, 4.391, 22.926], [-5.968, 4.4, 22.899], [-3.043, 4.343, 23.016], [-11.965, 4.342, 23.076]]}}, {"contact_face": "(110)", "contact_strains_percent": [-2.7, -2.7], "area_angstrom2": 68.4, "formula": "Al43As39Au54", "electron_barrier_eV": 1.1, "hole_barrier_eV": 0.89, "interface_energy_J_per_m2": 0.56, "k_mesh": [4, 4, 1], "largest_force_eV_per_angstrom": 0.059, "relaxation_settled": true, "thickest_mixed_layer_angstrom": 3.1, "contact_atoms": 54, "contact_atoms_over_3.6_angstrom_from_the_semiconductors": 25, "structure_from_the_learned_potential": {"lattice_angstrom": [[4.014, 5.676, 0.0], [-8.028, 5.676, 0.0], [-0.282, -0.11, 41.639]], "species": ["Au", "Au", "Au", "Au", "Au", "Au", "Au", "Au", "Au", "Au", "Al", "Au", "Au", "Au", "Au", "Au", "Au", "Al", "Au", "Au", "Al", "Al", "Al", "As", "As", "As", "As", "As", "As", "Al", "Al", "Al", "Al", "Al", "Al", "As", "As", "As", "Al", "As", "Al", "As", "Al", "As", "Al", "As", "Al", "As", "Al", "As", "Al", "As", "Al", "As", "Al", "As", "Al", "As", "Al", "As", "Al", "As", "Al", "As", "Al", "As", "Al", "As", "Al", "As", "Al", "As", "Al", "As", "Al", "As", "Al", "As", "Al", "As", "As", "As", "As", "Al", "Al", "Al", "Al", "Al", "Al", "As", "As", "As", "As", "As", "As", "Al", "Al", "Al", "Au", "Au", "Au", "Al", "Au", "Au", "Au", "Au", "Au", "Au", "Au", "Au", "Au", "Al", "Au", "Au", "Au", "Au", "Au", "Au", "Au", "Au", "Au", "Au", "Au", "Au", "Au", "Au", "Au", "Au", "Au", "Au", "Au", "Au", "Au", "Au", "Au", "Au"], "cartesian_positions_angstrom": [[-0.466, 7.127, -17.796], [-5.757, 5.329, -17.88], [-3.037, 6.198, -17.74], [0.874, 3.22, -17.79], [-4.457, 9.826, -17.681], [-1.839, 2.386, -17.694], [1.352, 5.525, -16.288], [0.192, 0.874, -16.36], [-4.886, 7.493, -15.965], [-1.5, 4.58, -15.867], [-4.167, 4.91, -15.87], [-2.227, 8.923, -16.141], [0.355, 8.245, -15.266], [0.83, 3.121, -14.789], [-4.503, 10.0, -14.715], [-1.911, 6.94, -14.215], [-1.617, 1.396, -14.031], [0.204, 5.651, -14.01], [-4.401, 6.061, -13.666], [-7.087, 6.401, -13.396], [-6.095, 8.433, -12.196], [-1.958, 8.365, -12.136], [-1.984, 2.893, -12.109], [-3.974, 9.804, -12.148], [-4.046, 4.242, -11.987], [0.031, 4.333, -11.937], [-6.02, 7.092, -10.07], [2.03, 7.126, -10.076], [-2.023, 7.071, -10.028], [-4.013, 11.335, -10.114], [-4.034, 5.651, -9.986], [0.02, 5.741, -9.947], [-2.022, 8.518, -8.036], [-6.016, 8.504, -8.044], [-1.988, 2.836, -8.034], [-4.021, 9.944, -8.062], [0.014, 4.254, -8.007], [-4.011, 4.232, -7.998], [-4.014, 5.676, -6.021], [-2.007, 7.095, -6.021], [-8.028, 5.676, -6.021], [-6.021, 7.095, -6.021], [0.0, 5.676, -6.021], [-2.007, 1.419, -6.021], [-2.007, 8.514, -4.014], [-4.014, 4.257, -4.014], [-6.021, 8.514, -4.014], [-4.014, 9.934, -4.014], [-2.007, 2.838, -4.014], [0.0, 4.257, -4.014], [-4.014, 5.676, -2.007], [-2.007, 7.095, -2.007], [0.0, 0.0, -2.007], [-6.021, 7.095, -2.007], [0.0, 5.676, -2.007], [-2.007, 1.419, -2.007], [-2.007, 8.514, 0.0], [-4.014, 4.257, 0.0], [-6.021, 8.514, 0.0], [-4.014, 9.934, 0.0], [-2.007, 2.838, 0.0], [0.0, 4.257, 0.0], [-4.014, 5.676, 2.007], [-2.007, 7.095, 2.007], [-8.028, 5.676, 2.007], [-6.021, 7.095, 2.007], [0.0, 5.676, 2.007], [-2.007, 1.419, 2.007], [-2.007, 8.514, 4.014], [-4.014, 4.257, 4.014], [2.007, 2.838, 4.014], [-4.014, 9.934, 4.014], [-2.007, 2.838, 4.014], [0.0, 4.257, 4.014], [-4.014, 5.676, 6.021], [-2.007, 7.095, 6.021], [-8.028, 5.676, 6.021], [-6.021, 7.095, 6.021], [0.0, 5.676, 6.021], [-2.007, 1.419, 6.021], [-4.004, 9.919, 8.007], [-4.017, 4.24, 8.01], [-0.016, 4.258, 8.021], [-6.027, 8.534, 8.018], [-2.013, 2.822, 8.049], [-2.006, 8.488, 8.074], [-3.994, 11.367, 9.978], [-4.032, 5.688, 9.984], [-0.01, 5.678, 10.018], [-6.013, 7.124, 10.027], [2.01, 7.065, 10.066], [-2.021, 7.09, 10.139], [-4.135, 4.23, 11.928], [-0.028, 4.194, 11.99], [-3.978, 9.926, 11.982], [-2.113, 2.847, 12.063], [-6.027, 8.422, 12.161], [-2.022, 8.402, 12.302], [-6.694, 6.236, 13.418], [2.784, 5.33, 13.921], [-3.008, 5.077, 13.945], [0.095, 5.635, 14.004], [-4.424, 7.501, 14.23], [-2.466, 2.123, 14.421], [-1.599, 7.395, 14.592], [1.065, 3.072, 14.759], [-2.976, 9.646, 15.363], [-1.278, 4.512, 15.989], [-4.177, 3.67, 16.083], [0.058, 0.872, 16.24], [1.36, 5.567, 16.297], [-5.47, 7.529, 16.578], [-3.381, 6.194, 17.202], [-0.771, 7.023, 17.543], [-2.07, 2.306, 17.639], [-4.641, 9.761, 17.684], [-5.972, 5.16, 17.686], [0.63, 3.22, 17.777], [1.275, 5.608, 19.242], [-2.671, 8.361, 19.149], [-1.442, 4.717, 19.111], [-0.059, 0.843, 19.274], [-5.34, 7.464, 19.272], [-4.05, 3.706, 19.157], [0.598, 3.252, 20.78], [-3.363, 6.035, 20.768], [-2.078, 2.306, 20.744], [-4.713, 9.837, 20.793], [-6.04, 5.088, 20.739], [-0.719, 6.987, 20.771], [-0.089, 0.846, 22.278], [-4.045, 3.687, 22.322], [1.283, 5.553, 22.366], [-5.369, 7.491, 22.289], [-2.705, 8.436, 22.315], [-1.394, 4.61, 22.359]]}, "structure_relaxed_in_r2scan": {"lattice_angstrom": [[4.014, 5.676, 0.0], [-8.028, 5.676, 0.0], [-0.277, -0.161, 41.573]], "species": ["Au", "Au", "Au", "Au", "Au", "Au", "Au", "Au", "Au", "Au", "Al", "Au", "Au", "Au", "Au", "Au", "Au", "Al", "Au", "Au", "Al", "Al", "Al", "As", "As", "As", "As", "As", "As", "Al", "Al", "Al", "Al", "Al", "Al", "As", "As", "As", "Al", "As", "Al", "As", "Al", "As", "Al", "As", "Al", "As", "Al", "As", "Al", "As", "Al", "As", "Al", "As", "Al", "As", "Al", "As", "Al", "As", "Al", "As", "Al", "As", "Al", "As", "Al", "As", "Al", "As", "Al", "As", "Al", "As", "Al", "As", "Al", "As", "As", "As", "As", "Al", "Al", "Al", "Al", "Al", "Al", "As", "As", "As", "As", "As", "As", "Al", "Al", "Al", "Au", "Au", "Au", "Al", "Au", "Au", "Au", "Au", "Au", "Au", "Au", "Au", "Au", "Al", "Au", "Au", "Au", "Au", "Au", "Au", "Au", "Au", "Au", "Au", "Au", "Au", "Au", "Au", "Au", "Au", "Au", "Au", "Au", "Au", "Au", "Au", "Au", "Au"], "cartesian_positions_angstrom": [[-0.452, 7.168, -17.814], [-5.745, 5.363, -17.88], [-3.022, 6.209, -17.782], [0.867, 3.226, -17.773], [-4.459, 9.813, -17.628], [-1.838, 2.397, -17.679], [1.321, 5.534, -16.289], [0.191, 0.881, -16.384], [-4.807, 7.472, -15.946], [-1.456, 4.581, -15.881], [-4.112, 4.91, -15.901], [-2.172, 8.945, -16.132], [0.407, 8.257, -15.249], [0.9, 3.13, -14.79], [-4.428, 9.993, -14.736], [-1.939, 6.967, -14.203], [-1.607, 1.297, -14.0], [0.158, 5.666, -13.99], [-4.395, 5.989, -13.66], [-7.067, 6.421, -13.386], [-6.136, 8.45, -12.172], [-2.0, 8.367, -12.142], [-1.995, 2.86, -12.123], [-4.012, 9.801, -12.152], [-4.069, 4.2, -11.97], [-0.01, 4.337, -11.939], [-6.041, 7.079, -10.063], [2.023, 7.13, -10.063], [-2.037, 7.076, -10.031], [-4.032, 11.32, -10.12], [-4.037, 5.648, -9.998], [0.009, 5.744, -9.948], [-2.027, 8.514, -8.037], [-6.022, 8.503, -8.043], [-1.995, 2.838, -8.032], [-4.027, 9.943, -8.062], [0.009, 4.256, -8.006], [-4.019, 4.236, -8.001], [-4.014, 5.676, -6.021], [-2.007, 7.095, -6.021], [-8.028, 5.676, -6.021], [-6.021, 7.095, -6.021], [0.0, 5.676, -6.021], [-2.007, 1.419, -6.021], [-2.007, 8.514, -4.014], [-4.014, 4.257, -4.014], [-6.021, 8.514, -4.014], [-4.014, 9.934, -4.014], [-2.007, 2.838, -4.014], [0.0, 4.257, -4.014], [-4.014, 5.676, -2.007], [-2.007, 7.095, -2.007], [0.0, 0.0, -2.007], [-6.021, 7.095, -2.007], [0.0, 5.676, -2.007], [-2.007, 1.419, -2.007], [-2.007, 8.514, 0.0], [-4.014, 4.257, 0.0], [-6.021, 8.514, 0.0], [-4.014, 9.934, 0.0], [-2.007, 2.838, 0.0], [0.0, 4.257, 0.0], [-4.014, 5.676, 2.007], [-2.007, 7.095, 2.007], [-8.028, 5.676, 2.007], [-6.021, 7.095, 2.007], [0.0, 5.676, 2.007], [-2.007, 1.419, 2.007], [-2.007, 8.514, 4.014], [-4.014, 4.257, 4.014], [2.007, 2.838, 4.014], [-4.014, 9.934, 4.014], [-2.007, 2.838, 4.014], [0.0, 4.257, 4.014], [-4.014, 5.676, 6.021], [-2.007, 7.095, 6.021], [-8.028, 5.676, 6.021], [-6.021, 7.095, 6.021], [0.0, 5.676, 6.021], [-2.007, 1.419, 6.021], [-4.003, 9.925, 8.01], [-4.02, 4.25, 8.02], [-0.02, 4.257, 8.018], [-6.028, 8.539, 8.016], [-2.02, 2.823, 8.049], [-2.006, 8.489, 8.077], [-4.002, 11.373, 9.979], [-4.031, 5.712, 9.99], [-0.022, 5.677, 10.013], [-6.023, 7.134, 10.023], [1.999, 7.07, 10.064], [-2.025, 7.11, 10.151], [-4.12, 4.225, 11.908], [-0.039, 4.198, 11.99], [-3.98, 9.947, 11.994], [-2.108, 2.83, 12.083], [-6.028, 8.436, 12.162], [-2.02, 8.43, 12.318], [-6.656, 6.246, 13.441], [2.788, 5.409, 13.889], [-3.072, 5.05, 13.974], [0.113, 5.654, 13.978], [-4.422, 7.525, 14.252], [-2.45, 2.152, 14.449], [-1.614, 7.381, 14.575], [1.053, 3.083, 14.774], [-2.987, 9.631, 15.382], [-1.255, 4.512, 15.971], [-4.174, 3.666, 16.144], [0.066, 0.859, 16.263], [1.377, 5.542, 16.292], [-5.449, 7.517, 16.586], [-3.362, 6.188, 17.222], [-0.74, 6.99, 17.557], [-2.068, 2.306, 17.612], [-4.637, 9.768, 17.708], [-5.962, 5.155, 17.689], [0.623, 3.218, 17.778], [1.281, 5.627, 19.233], [-2.663, 8.344, 19.14], [-1.447, 4.712, 19.101], [-0.061, 0.839, 19.274], [-5.343, 7.469, 19.258], [-4.053, 3.679, 19.18], [0.609, 3.259, 20.749], [-3.372, 6.022, 20.726], [-2.059, 2.315, 20.714], [-4.712, 9.827, 20.774], [-6.054, 5.074, 20.707], [-0.718, 6.971, 20.76], [-0.081, 0.826, 22.23], [-4.032, 3.67, 22.249], [1.307, 5.536, 22.336], [-5.374, 7.481, 22.232], [-2.712, 8.427, 22.286], [-1.376, 4.594, 22.314]]}}, {"contact_face": "(111)", "contact_strains_percent": [6.0, -2.7], "area_angstrom2": 91.1, "formula": "Al55As49Au72", "electron_barrier_eV": 1.04, "hole_barrier_eV": 0.95, "interface_energy_J_per_m2": 0.6, "rough_electron_barriers_at_the_semiconductors_upper_and_lower_faces_from_the_field_in_its_middle_eV": [1.1, 0.98], "k_mesh": [6, 2, 1], "largest_force_eV_per_angstrom": 0.049, "relaxation_settled": true, "thickest_mixed_layer_angstrom": 4.9, "contact_atoms": 72, "contact_atoms_over_3.6_angstrom_from_the_semiconductors": 31, "structure_from_the_learned_potential": {"lattice_angstrom": [[0.0, 5.676, 0.0], [-16.055, 0.0, 0.0], [-0.006, -3.67, 40.465]], "species": ["Au", "Au", "Au", "Au", "Au", "Au", "Au", "Au", "Au", "Au", "Au", "Au", "Au", "Au", "Au", "Au", "Au", "Au", "Au", "Au", "Au", "Al", "Au", "Au", "Al", "Al", "Al", "Al", "Au", "As", "As", "As", "As", "As", "As", "As", "Al", "Al", "Al", "Al", "Al", "Al", "Al", "Al", "As", "As", "As", "As", "Al", "As", "Al", "As", "Al", "As", "Al", "As", "Al", "As", "Al", "As", "Al", "As", "Al", "As", "Al", "As", "Al", "As", "Al", "As", "Al", "As", "Al", "As", "Al", "As", "Al", "As", "Al", "As", "Al", "As", "Al", "As", "Al", "As", "Al", "As", "Al", "As", "Al", "As", "Al", "As", "Al", "As", "Al", "As", "Al", "As", "Al", "As", "Al", "As", "As", "As", "As", "As", "Al", "Al", "Al", "Al", "Al", "Al", "As", "As", "Al", "Al", "As", "As", "Au", "As", "Al", "As", "Au", "Al", "Au", "Al", "Au", "Au", "Au", "Au", "Au", "Al", "Au", "Au", "Au", "Au", "Au", "Au", "Al", "Au", "Au", "Au", "Au", "Au", "Au", "Au", "Au", "Au", "Au", "Al", "Au", "Au", "Au", "Au", "Au", "Au", "Au", "Au", "Au", "Au", "Au", "Au", "Au", "Au", "Au", "Au", "Au", "Au", "Au", "Au", "Au", "Au", "Au", "Au"], "cartesian_positions_angstrom": [[-5.533, 1.02, -16.755], [-8.423, 2.622, -16.742], [-0.286, 1.196, -16.754], [-11.106, 4.081, -16.675], [-13.79, 2.78, -16.635], [-5.731, 3.818, -16.761], [-11.114, 1.223, -16.633], [-13.752, 5.588, -16.623], [-0.371, 4.03, -16.727], [-8.262, 5.489, -16.616], [-3.02, 2.585, -16.567], [-2.871, 5.423, -16.643], [-4.769, 5.12, -14.545], [-6.722, 2.307, -14.436], [-9.362, 4.107, -14.424], [-1.488, 1.478, -14.281], [-14.873, 4.363, -14.324], [-12.071, 2.578, -14.294], [-14.712, 1.467, -14.24], [-9.462, 1.302, -14.184], [-12.043, 5.488, -14.208], [-7.215, 5.532, -14.145], [-1.789, 4.403, -14.218], [-4.092, 2.046, -13.699], [-14.077, 2.775, -12.182], [-10.019, 2.794, -12.161], [-2.049, 2.625, -12.119], [-5.88, 2.807, -12.027], [-3.896, 4.414, -12.087], [-0.103, 4.213, -12.037], [-7.894, 4.292, -11.997], [-12.048, 4.238, -11.989], [-14.051, 1.418, -10.1], [-10.032, 1.432, -10.086], [-5.98, 1.406, -10.01], [-2.026, 1.394, -9.998], [-0.001, 5.698, -10.062], [-8.023, 5.732, -10.009], [-12.045, 5.698, -10.022], [-4.004, 5.614, -9.97], [-14.051, 2.825, -8.057], [-10.033, 2.842, -8.044], [-6.027, 2.841, -8.012], [-1.991, 2.845, -8.014], [-16.046, 4.263, -8.052], [-8.026, 4.264, -8.038], [-12.042, 4.253, -8.034], [-4.012, 4.222, -7.977], [-12.041, 0.0, -6.021], [-14.048, 1.419, -6.021], [-8.028, 0.0, -6.021], [-10.034, 1.419, -6.021], [-4.014, 0.0, -6.021], [-6.021, 1.419, -6.021], [0.0, 0.0, -6.021], [-2.007, 1.419, -6.021], [-10.034, 2.838, -4.014], [-12.041, 4.257, -4.014], [-6.021, 2.838, -4.014], [-8.028, 4.257, -4.014], [-2.007, 2.838, -4.014], [-4.014, 4.257, -4.014], [-14.048, 2.838, -4.014], [0.0, 4.257, -4.014], [-8.028, 0.0, -2.007], [-10.034, 1.419, -2.007], [-4.014, 0.0, -2.007], [-6.021, 1.419, -2.007], [0.0, 0.0, -2.007], [-2.007, 1.419, -2.007], [-12.041, 0.0, -2.007], [-14.048, 1.419, -2.007], [-6.021, 2.838, 0.0], [-8.028, 4.257, 0.0], [-2.007, 2.838, 0.0], [-4.014, 4.257, 0.0], [-14.048, 2.838, 0.0], [0.0, 4.257, 0.0], [-10.034, 2.838, 0.0], [-12.041, 4.257, 0.0], [-4.014, 0.0, 2.007], [-6.021, 1.419, 2.007], [0.0, 0.0, 2.007], [-2.007, 1.419, 2.007], [-12.041, 0.0, 2.007], [-14.048, 1.419, 2.007], [-8.028, 0.0, 2.007], [-10.034, 1.419, 2.007], [-2.007, 2.838, 4.014], [-4.014, 4.257, 4.014], [-14.048, 2.838, 4.014], [0.0, 4.257, 4.014], [-10.034, 2.838, 4.014], [-12.041, 4.257, 4.014], [-6.021, 2.838, 4.014], [-8.028, 4.257, 4.014], [0.0, 0.0, 6.021], [-2.007, 1.419, 6.021], [-12.041, 0.0, 6.021], [-14.048, 1.419, 6.021], [-8.028, 0.0, 6.021], [-10.034, 1.419, 6.021], [-4.014, 0.0, 6.021], [-6.021, 1.419, 6.021], [-16.044, 4.239, 8.023], [-8.011, 4.237, 8.01], [-4.043, 4.268, 8.031], [-12.053, 4.273, 8.073], [-2.031, 2.884, 7.981], [-6.014, 2.82, 8.024], [-14.031, 2.82, 8.054], [-10.045, 2.864, 8.016], [-0.027, 5.734, 9.967], [-7.994, 5.672, 9.982], [-2.06, 1.411, 9.92], [-14.053, 1.417, 10.109], [-4.035, 5.623, 10.086], [-12.024, 5.604, 10.179], [-6.012, 1.446, 10.072], [-10.012, 1.373, 9.97], [-11.72, 4.169, 12.224], [-8.033, 4.312, 12.047], [-5.909, 2.89, 12.11], [-0.414, 4.415, 12.018], [-3.941, 4.47, 12.311], [-2.169, 2.614, 12.024], [-14.433, 2.882, 12.143], [-9.734, 2.476, 12.144], [-12.283, 1.228, 12.682], [-4.07, 1.656, 13.511], [-8.914, 0.447, 13.638], [-1.561, 0.444, 13.652], [-11.482, 5.318, 14.797], [-13.042, 3.111, 14.465], [-15.152, 4.611, 14.285], [-6.312, 4.724, 14.221], [-6.64, 1.888, 14.361], [-1.816, 3.189, 14.552], [-10.476, 2.471, 14.593], [-15.291, 1.74, 14.729], [-3.829, 5.097, 14.922], [-8.13, 4.891, 16.513], [-8.322, 2.05, 16.583], [-13.621, 4.554, 16.632], [-13.216, 1.689, 16.632], [-2.818, 1.38, 16.536], [-10.702, 3.807, 16.967], [-5.477, 3.265, 16.652], [-5.564, 0.446, 16.669], [-2.644, 4.204, 16.919], [-16.263, 5.746, 16.681], [-10.642, 0.858, 16.926], [-9.051, 3.258, 19.172], [-9.165, 0.41, 19.022], [-11.946, 4.858, 19.146], [-14.495, 3.22, 18.96], [-11.768, 1.995, 19.046], [-14.53, 0.424, 18.963], [-1.0, 4.519, 19.113], [-3.821, 2.97, 19.082], [-1.1, 1.719, 18.889], [-3.757, 0.172, 19.02], [-6.463, 4.623, 19.054], [-6.487, 1.786, 19.014], [-10.144, 4.689, 21.437], [-10.104, 1.851, 21.49], [-12.813, 0.528, 21.449], [-15.394, 4.681, 21.398], [-12.799, 3.334, 21.47], [-15.445, 1.838, 21.319], [-2.063, 0.266, 21.406], [-4.682, 4.471, 21.389], [-2.045, 3.098, 21.378], [-4.699, 1.604, 21.411], [-7.446, 0.355, 21.374], [-7.376, 3.177, 21.46]]}, "structure_relaxed_in_r2scan": {"lattice_angstrom": [[0.0, 5.676, 0.0], [-16.055, 0.0, 0.0], [0.043, -3.712, 40.294]], "species": ["Au", "Au", "Au", "Au", "Au", "Au", "Au", "Au", "Au", "Au", "Au", "Au", "Au", "Au", "Au", "Au", "Au", "Au", "Au", "Au", "Au", "Al", "Au", "Au", "Al", "Al", "Al", "Al", "Au", "As", "As", "As", "As", "As", "As", "As", "Al", "Al", "Al", "Al", "Al", "Al", "Al", "Al", "As", "As", "As", "As", "Al", "As", "Al", "As", "Al", "As", "Al", "As", "Al", "As", "Al", "As", "Al", "As", "Al", "As", "Al", "As", "Al", "As", "Al", "As", "Al", "As", "Al", "As", "Al", "As", "Al", "As", "Al", "As", "Al", "As", "Al", "As", "Al", "As", "Al", "As", "Al", "As", "Al", "As", "Al", "As", "Al", "As", "Al", "As", "Al", "As", "Al", "As", "Al", "As", "As", "As", "As", "As", "Al", "Al", "Al", "Al", "Al", "Al", "As", "As", "Al", "Al", "As", "As", "Au", "As", "Al", "As", "Au", "Al", "Au", "Al", "Au", "Au", "Au", "Au", "Au", "Al", "Au", "Au", "Au", "Au", "Au", "Au", "Al", "Au", "Au", "Au", "Au", "Au", "Au", "Au", "Au", "Au", "Au", "Al", "Au", "Au", "Au", "Au", "Au", "Au", "Au", "Au", "Au", "Au", "Au", "Au", "Au", "Au", "Au", "Au", "Au", "Au", "Au", "Au", "Au", "Au", "Au", "Au"], "cartesian_positions_angstrom": [[-5.508, 0.971, -16.736], [-8.476, 2.656, -16.651], [-0.271, 1.309, -16.714], [-11.172, 4.11, -16.62], [-13.809, 2.842, -16.576], [-5.798, 3.768, -16.818], [-11.154, 1.251, -16.586], [-13.784, 5.654, -16.568], [-0.364, 4.124, -16.695], [-8.238, 5.511, -16.571], [-3.026, 2.716, -16.478], [-2.825, 5.576, -16.552], [-4.824, 4.953, -14.569], [-6.646, 2.31, -14.453], [-9.437, 4.204, -14.382], [-1.51, 1.31, -14.246], [-14.867, 4.432, -14.266], [-12.104, 2.546, -14.244], [-14.747, 1.514, -14.228], [-9.449, 1.373, -14.23], [-12.075, 5.465, -14.136], [-7.227, 5.547, -14.084], [-1.841, 4.233, -14.238], [-4.086, 1.846, -13.604], [-14.095, 2.758, -12.168], [-9.964, 2.785, -12.153], [-1.974, 2.541, -12.131], [-5.874, 2.812, -12.026], [-3.848, 4.36, -12.107], [-0.094, 4.178, -12.013], [-7.891, 4.281, -11.957], [-12.037, 4.172, -11.958], [-14.055, 1.4, -10.096], [-10.017, 1.434, -10.081], [-5.973, 1.423, -10.007], [-2.029, 1.384, -9.988], [-0.01, 5.681, -10.062], [-8.006, 5.736, -9.991], [-12.033, 5.704, -10.029], [-4.015, 5.606, -10.009], [-14.05, 2.821, -8.064], [-10.03, 2.844, -8.046], [-6.012, 2.844, -8.011], [-1.993, 2.846, -8.017], [-16.044, 4.259, -8.047], [-8.021, 4.261, -8.027], [-12.041, 4.255, -8.039], [-4.007, 4.236, -7.99], [-12.041, 0.0, -6.021], [-14.048, 1.419, -6.021], [-8.028, 0.0, -6.021], [-10.034, 1.419, -6.021], [-4.014, 0.0, -6.021], [-6.021, 1.419, -6.021], [0.0, 0.0, -6.021], [-2.007, 1.419, -6.021], [-10.034, 2.838, -4.014], [-12.041, 4.257, -4.014], [-6.021, 2.838, -4.014], [-8.028, 4.257, -4.014], [-2.007, 2.838, -4.014], [-4.014, 4.257, -4.014], [-14.048, 2.838, -4.014], [0.0, 4.257, -4.014], [-8.028, 0.0, -2.007], [-10.034, 1.419, -2.007], [-4.014, 0.0, -2.007], [-6.021, 1.419, -2.007], [0.0, 0.0, -2.007], [-2.007, 1.419, -2.007], [-12.041, 0.0, -2.007], [-14.048, 1.419, -2.007], [-6.021, 2.838, 0.0], [-8.028, 4.257, 0.0], [-2.007, 2.838, 0.0], [-4.014, 4.257, 0.0], [-14.048, 2.838, 0.0], [0.0, 4.257, 0.0], [-10.034, 2.838, 0.0], [-12.041, 4.257, 0.0], [-4.014, 0.0, 2.007], [-6.021, 1.419, 2.007], [0.0, 0.0, 2.007], [-2.007, 1.419, 2.007], [-12.041, 0.0, 2.007], [-14.048, 1.419, 2.007], [-8.028, 0.0, 2.007], [-10.034, 1.419, 2.007], [-2.007, 2.838, 4.014], [-4.014, 4.257, 4.014], [-14.048, 2.838, 4.014], [0.0, 4.257, 4.014], [-10.034, 2.838, 4.014], [-12.041, 4.257, 4.014], [-6.021, 2.838, 4.014], [-8.028, 4.257, 4.014], [0.0, 0.0, 6.021], [-2.007, 1.419, 6.021], [-12.041, 0.0, 6.021], [-14.048, 1.419, 6.021], [-8.028, 0.0, 6.021], [-10.034, 1.419, 6.021], [-4.014, 0.0, 6.021], [-6.021, 1.419, 6.021], [-16.063, 4.256, 8.04], [-8.014, 4.25, 8.014], [-4.044, 4.281, 8.054], [-12.044, 4.28, 8.061], [-2.044, 2.874, 7.993], [-6.017, 2.824, 8.027], [-14.038, 2.852, 8.042], [-10.04, 2.864, 8.015], [-0.03, 5.773, 9.983], [-8.01, 5.689, 9.999], [-2.079, 1.414, 9.944], [-14.037, 1.404, 10.044], [-4.056, 5.604, 10.157], [-12.006, 5.624, 10.158], [-6.022, 1.442, 10.058], [-10.015, 1.406, 9.978], [-11.9, 4.165, 12.204], [-8.073, 4.289, 12.026], [-5.985, 2.873, 12.091], [-0.376, 4.458, 12.032], [-4.033, 4.479, 12.42], [-2.172, 2.791, 11.934], [-14.485, 2.8, 12.078], [-9.824, 2.522, 12.159], [-12.265, 1.253, 12.704], [-4.033, 1.531, 13.232], [-8.804, 0.501, 13.619], [-1.653, 0.172, 13.988], [-11.345, 5.194, 14.758], [-13.072, 3.096, 14.49], [-15.126, 4.599, 14.271], [-6.364, 4.722, 14.241], [-6.498, 1.891, 14.39], [-1.914, 2.969, 14.497], [-10.529, 2.324, 14.645], [-15.302, 1.739, 14.663], [-3.954, 5.044, 15.106], [-8.212, 4.94, 16.56], [-8.283, 2.087, 16.555], [-13.614, 4.55, 16.595], [-13.243, 1.661, 16.608], [-2.83, 1.256, 16.596], [-10.715, 3.668, 16.983], [-5.445, 3.318, 16.638], [-5.638, 0.5, 16.739], [-2.495, 4.07, 16.906], [-16.226, 5.788, 16.664], [-10.648, 0.767, 16.95], [-9.013, 3.316, 19.146], [-9.174, 0.466, 19.025], [-11.933, 4.894, 19.075], [-14.481, 3.227, 18.914], [-11.791, 2.018, 19.046], [-14.504, 0.434, 18.92], [-0.942, 4.586, 19.108], [-3.812, 2.864, 18.99], [-1.064, 1.789, 18.855], [-3.706, 0.059, 18.982], [-6.43, 4.654, 19.048], [-6.532, 1.832, 19.016], [-10.146, 4.693, 21.376], [-10.086, 1.865, 21.426], [-12.802, 0.567, 21.371], [-15.328, 4.696, 21.316], [-12.78, 3.374, 21.393], [-15.439, 1.853, 21.24], [-2.046, 0.302, 21.348], [-4.58, 4.374, 21.292], [-2.01, 3.126, 21.305], [-4.676, 1.511, 21.288], [-7.485, 0.376, 21.29], [-7.338, 3.22, 21.402]]}}], "notes_on_the_results": {"notes": ["in 3 of its 4 cells the two crystals have mixed, so the interface isn't abrupt: the barrier there is that of the mixed layer found, and not of the contact's own crystal and face, and the interface energy includes the heat of that reaction, as far as this thin cell and short search let it go", "the search could add or remove atoms at the chemical potentials given, as if from a reservoir, and the interface energy includes what that gained; had the two crystals been their only source, with pure elements left over, the same cells would give 0.93 J/m², or less if those elements reacted in turn"]}, "run_times": ["structure search with the learned potential PET-MAD, 4 runs (89 to 176 atoms): 383 to 568 s each on 16 vCPUs (AMD EPYC, Intel Xeon).", "r²SCAN relaxation in our DFT code, 4 runs (89 to 176 atoms): 55 to 599 s each on 16 vCPUs (AMD EPYC).", "r²SCAN single point in our DFT code (89 atoms): 263 s on 16 vCPUs (Intel Xeon).", "r²SCAN single point in our DFT code, 2 runs (136 to 138 atoms): 246 to 341 s each on 16 vCPUs (AMD EPYC).", "r²SCAN single point in our DFT code (176 atoms): 154 s on 60 vCPUs (AMD EPYC)."]}